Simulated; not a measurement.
{"formula": "PbHg3Br8", "space_group": "C2/m", "property": "Bader charges", "method": {"name": "r²SCAN+rVV10, with Bader's analysis of the density", "program": "our DFT code", "known_error": "In our tests on over 100 crystals, our DFT code's and VASP's mean charges of an element differed by 0.01 e in the median, and by about 0.3 e at most, in perchlorates, where our DFT code's match a calculation with all the electrons."}, "notes": ["Sites are numbered by element in the order of the structure's list, and are given only where an element's atoms differ by 0.05 e or more.", "A Bader charge is not an oxidation state: in a salt it's usually smaller, and in an alloy it also counts how the atoms share the space.", "Our own script averages the atoms' charges, and gives any maximum of the density on a bond between two like atoms of a non-metal or metalloid to those atoms.", "The values leave out spin–orbit coupling."], "caution": "The crystal's structure or ground state is in some doubt; see the notes after the results.", "values": {"mean_charges_e": {"Pb": 1.19, "Hg": 0.74, "Br": -0.43}, "charges_of_unlike_sites_e": {"Br1": -0.36, "Br2": -0.51, "Br3": -0.42}, "mean_basin_volumes_Å3": {"Pb": 24.9, "Hg": 22.4, "Br": 35.9}}, "structure": {"cell": {"a": 12.895, "b": 8.744, "c": 8.221, "beta": 124.4}, "sites": [["Pb", "2a", 0, 0, 0], ["Hg", "2b", 0, 0.5, 0], ["Hg", "4f", 0.25, 0.25, 0.5], ["Br", "4i", 0.2633, 0, 0.7837], ["Br", "4i", 0.2775, 0, 0.2898], ["Br", "8j", 0.0054, 0.2421, 0.2698]], "relaxed_in": "r²SCAN+rVV10", "starting_structure": "a calculated one from the Alexandria database"}, "ground_state": {"method": "r²SCAN+rVV10", "program": "our DFT code", "energy_above_hull_meV_per_atom": 32, "magnetic_order": "none"}, "notes_on_the_results": {"notes": ["The remaining notes are on the crystal's structure and ground state.", "Spin–orbit coupling narrows the gap in r²SCAN+rVV10 little, if at all. In our tests on such compounds of Pb, Bi or Po, that gap was typically 20 to 30% narrower than HSE06's, which may itself be too wide."]}, "run_times": {"this_property": ["Our DFT code, r²SCAN+rVV10 single point with Bader charges (12 atoms, 105 k-points): 12 s on 16 vCPUs (Intel Xeon)."]}}